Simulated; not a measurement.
{"material": "amorphous SiO₂/largely crystalline HfO₂ with an oxide layer of Gd, at 10.9×10¹⁴ cations/cm²", "family": "thinner and thicker dipole layers between amorphous silica and largely crystalline hafnia", "design": {"dopant": "Gd", "codopant": null, "share": 50, "cations": 12}, "added_cations_1e14_per_cm2": {"Gd": 10.88}, "method": "Learned potentials made this structure. NEP89 quenched the two films, and PET-MAD relaxed them, and then, with every mass set to 25 u, melted the middle of the stack at 5000 K, held it at 3200 K for 4.5 ps, cooled it to 1400 K in 9 ps and then to 100 K, and relaxed it. r²SCAN in VASP at 420 eV (PAW, Γ point, dipole correction) then relaxed it for up to 12 steps, towards 0.12 eV/Å. Atoms tagged 0 stayed where the potentials put them, and those tagged 2 moved as one body. A threshold shift is the vacuum step of a blank, which is the same stack with a layer of HfO₂, less this stack's. The learned potential is poor for open 4f shells, so it melted Y in place of Gd, and only the DFT relaxation tells the two apart. There Gd is trivalent, with its 4f electrons held in the core, so their levels are left out of the gap. Our DFT code has no PAW file of Eu, Gd or Yb with 4f in the core, so VASP calculated these cells. The undoped ones are our DFT code's. The blank's layer has as many cations as this one. What HSE06 adds to the blank is taken from a blank with eight. No cell was tested for whether bonds still join the silica to the hafnia.", "check_against_measurements": "At this dose the method failed its check. With La, Al and Y, mean shifts from the blank were 0.37 V off, where predicting no shift gives 0.29, though the three came out in the measured order. From the stack with no layer, which wasn't the check's zero, they were 0.20 V off. The measured values were interpolated or scaled from other doses, and the other elements and quantities are unchecked at this one. Measured with Gd alone, in other stacks: about −0.35 V from a cap of unknown dose, though +0.11 V without the gate's silicon overlayer (Caraveo-Frescas et al., Applied Physics Letters, 2012).", "limits": "There is no silicon channel, gate metal or fixed charge, and the layer was put at the interface by hand. The potentials have no explicit long-range electrostatics. PET-MAD's energies favour large dipoles more than r²SCAN's do, so it probably exaggerates differences between layers. The slab's free faces can set its gap. The melt's height is fixed by an assumed volume for each oxide, which the added thickness mostly repeats.", "note": "This is one small glass. Its step scatters from glass to glass by 0.6 to 1.2 V, depending on the layer, so only the mean of many is a prediction. A state's shares are of its weight inside VASP's PAW spheres, and another division would give other shares.", "zero_of_the_shifts": "The blank only adds HfO₂ to HfO₂, which should shift nothing, yet its vacuum step lies 0.41 ± 0.05 V from that of the stack with no layer, for an unknown cause. So the zero of these shifts is unsure by about that much, and those from the blank were mostly more negative than the measured ones.", "threshold_shift_of_all_cells_V": {"mean": -0.701, "standard_error": 0.078, "cells": 128, "mean_from_the_stack_with_no_layer": -0.291}, "r2SCAN": {"vacuum_step_hafnia_less_silica_eV": -1.228, "slab_gap_eV": 4.137, "highest_filled_state_shares": {"O": 0.89, "Si": 0.0, "Hf": 0.03, "Gd": 0.07}, "lowest_empty_state_shares": {"O": 0.15, "Si": 0.0, "Hf": 0.85, "Gd": 0.0}, "threshold_shift_V": -0.242, "largest_force_left_eV_per_angstrom": 0.207, "dopants": {"Gd": {"effective_coordination_number": 5.46, "oxygen_bond_angstrom": 2.318, "share_of_its_oxygens_on_Si": 0.42, "share_of_its_oxygens_on_Hf": 0.45}}, "Si_O_Si_bridges": 41, "oxygens_on_one_Si": 14, "O_O_bonds": 0}, "structure_from_the_learned_potentials": {"cell_angstrom": [10.5, 10.5, 30.0], "elements": "O O O O O Si Si O Si Si Si O Si Si O O O Si O Si Si O O Si Si Si O O O O O Si O O O O O O O O Si O O O Si O O O O O O O O Si O O O Si Si O Si Si Si O Si O Si O O O O O Hf O O O Hf O Hf O O O O O O O Hf O O O Hf Hf O O O O Hf O O O O O O Hf Hf O Hf O Hf O O Hf O O Hf Hf O O Hf O Hf O Hf O Hf O Hf O O Hf O Hf O O Hf O O O O O O O Hf Hf Gd O O O O Gd Gd Gd O Gd O O O O Gd Gd O O O O O O O Gd Gd Gd Gd O Gd O", "tags": "101011000000111100101101001100010011001110100001010111001011010010110110211222221212112212212221212111111112222111222112211211122212121221211211111111111111111111111111111111", "positions_angstrom": [[9.905, 7.719, 11.07], [6.463, 9.793, 5.025], [7.422, 5.659, 12.23], [7.145, 3.904, 5.406], [4.731, 5.963, 11.476], [9.329, 0.76, 8.739], [5.062, 9.721, 5.863], [4.737, 3.018, 5.949], [2.286, 0.317, 5.942], [1.471, 7.931, 7.211], [6.609, 5.971, 8.298], [3.157, 4.156, 7.679], [2.105, 6.895, 16.25], [7.735, 4.75, 10.849], [1.086, 8.076, 8.817], [1.069, 6.886, 17.48], [5.326, 6.929, 7.923], [5.747, 4.28, 6.14], [2.449, 6.76, 12.358], [3.699, 2.698, 7.138], [0.228, 8.676, 10.094], [4.19, 2.186, 11.344], [3.79, 0.089, 5.306], [3.273, 6.603, 10.979], [8.681, 3.822, 5.974], [6.807, 9.943, 8.292], [9.893, 9.986, 9.517], [3.561, 8.117, 10.418], [4.597, 8.189, 5.753], [6.177, 4.528, 7.691], [0.676, 4.201, 8.318], [3.704, 1.833, 9.86], [8.748, 3.639, 7.593], [8.982, 10.395, 5.086], [9.216, 4.697, 10.083], [6.854, 5.709, 9.847], [1.889, 9.407, 6.654], [8.011, 6.479, 7.577], [9.729, 2.162, 9.535], [7.694, 0.754, 8.754], [2.19, 4.248, 8.976], [4.516, 2.015, 8.357], [5.321, 1.272, 14.436], [9.978, 0.842, 7.302], [9.97, 1.032, 5.686], [5.452, 10.163, 7.402], [8.366, 7.775, 5.263], [2.364, 2.812, 9.71], [2.732, 6.909, 6.959], [1.338, 9.369, 11.096], [0.962, 0.732, 5.078], [8.28, 9.843, 11.676], [3.307, 0.225, 9.868], [2.956, 9.564, 10.937], [9.45, 2.54, 5.326], [2.49, 1.681, 6.816], [6.533, 7.989, 12.029], [7.912, 9.303, 5.604], [6.774, 9.437, 11.29], [6.438, 9.247, 9.712], [9.066, 6.73, 6.318], [5.986, 6.479, 12.394], [4.341, 6.862, 6.614], [4.889, 5.607, 5.709], [6.425, 0.369, 13.671], [9.337, 5.275, 5.636], [9.725, 3.721, 8.886], [5.932, 0.065, 12.113], [0.046, 7.358, 6.648], [2.595, 5.533, 9.918], [5.39, 6.452, 13.902], [7.828, 9.237, 7.238], [9.708, 9.408, 23.435], [1.15, 4.122, 17.714], [10.382, 1.947, 13.092], [0.321, 0.658, 23.156], [7.039, 7.657, 24.526], [5.888, 2.407, 24.965], [4.449, 2.406, 23.446], [3.08, 9.399, 24.908], [9.603, 9.537, 21.304], [0.636, 5.908, 24.971], [1.191, 3.64, 20.226], [5.889, 5.911, 24.965], [7.282, 8.917, 17.331], [9.429, 2.382, 21.357], [7.04, 4.158, 24.531], [3.079, 5.902, 24.919], [1.922, 9.128, 20.492], [0.321, 4.156, 23.159], [9.705, 2.408, 23.438], [3.163, 7.578, 20.768], [3.043, 0.656, 22.96], [5.568, 4.156, 23.15], [3.08, 2.398, 24.924], [6.163, 5.83, 17.184], [9.707, 5.908, 23.434], [3.973, 2.467, 21.224], [0.636, 2.405, 24.975], [9.36, 3.738, 19.052], [6.828, 0.936, 18.906], [4.3, 0.696, 19.394], [4.236, 7.547, 19.061], [5.463, 2.39, 19.474], [0.27, 5.488, 18.83], [4.609, 10.135, 17.04], [0.269, 9.709, 19.513], [5.57, 7.654, 23.14], [4.451, 5.904, 23.445], [3.046, 7.644, 22.96], [8.327, 2.411, 24.903], [8.363, 7.788, 20.777], [6.877, 2.358, 21.02], [4.284, 5.863, 21.295], [1.788, 7.653, 24.545], [1.786, 4.153, 24.551], [8.296, 4.158, 22.946], [2.723, 8.39, 15.949], [5.451, 5.864, 18.99], [8.296, 0.662, 22.946], [7.037, 0.658, 24.529], [9.22, 5.824, 21.13], [3.087, 0.451, 20.884], [8.327, 9.408, 24.896], [2.918, 4.308, 20.834], [2.026, 1.722, 17.456], [8.137, 0.746, 20.685], [3.044, 4.145, 22.967], [0.637, 9.405, 24.972], [4.453, 9.404, 23.437], [9.541, 0.815, 19.157], [1.788, 0.654, 24.547], [1.828, 6.12, 20.239], [0.324, 7.658, 23.151], [8.291, 3.946, 20.828], [5.888, 9.408, 24.959], [8.328, 5.911, 24.898], [6.786, 7.045, 19.855], [8.298, 7.655, 22.944], [1.405, 0.994, 20.019], [7.163, 9.478, 20.714], [5.566, 0.658, 23.144], [0.527, 2.372, 18.834], [2.621, 10.345, 16.748], [7.823, 4.115, 17.357], [7.859, 1.144, 13.719], [8.29, 7.28, 15.069], [4.043, 4.191, 19.123], [3.279, 9.919, 12.49], [6.311, 7.682, 15.724], [9.836, 1.063, 14.839], [3.471, 1.594, 13.339], [6.641, 9.546, 14.564], [1.788, 8.789, 13.792], [9.682, 7.966, 19.237], [5.435, 2.691, 17.4], [0.797, 9.685, 17.562], [4.306, 9.315, 21.324], [9.376, 7.89, 16.918], [3.246, 3.545, 16.882], [7.443, 3.244, 11.218], [6.758, 4.258, 19.405], [3.191, 3.432, 14.617], [8.411, 2.178, 16.361], [10.211, 9.354, 14.192], [9.16, 5.844, 17.611], [3.286, 5.763, 16.298], [8.782, 1.649, 11.779], [3.287, 5.476, 14.011], [8.86, 8.089, 13.031], [5.727, 9.337, 19.043], [2.165, 0.337, 14.89], [6.501, 0.863, 16.598], [1.447, 6.645, 14.766]]}, "structure_after_r2SCAN": {"cell_angstrom": [10.5, 10.5, 30.0], "elements": "O O O O O Si Si O Si Si Si O Si Si O O O Si O Si Si O O Si Si Si O O O O O Si O O O O O O O O Si O O O Si O O O O O O O O Si O O O Si Si O Si Si Si O Si O Si O O O O O Hf O O O Hf O Hf O O O O O O O Hf O O O Hf Hf O O O O Hf O O O O O O Hf Hf O Hf O Hf O O Hf O O Hf Hf O O Hf O Hf O Hf O Hf O Hf O O Hf O Hf O O Hf O O O O O O O Hf Hf Gd O O O O Gd Gd Gd O Gd O O O O Gd Gd O O O O O O O Gd Gd Gd Gd O Gd O", "tags": "101011000000111100101101001100010011001110100001010111001011010010110110211222221212112212212221212111111112222111222112211211122212121221211211111111111111111111111111111111", "positions_angstrom": [[9.921, 7.696, 11.032], [6.463, 9.793, 5.025], [7.488, 5.713, 12.178], [7.145, 3.904, 5.406], [4.75, 5.894, 11.389], [9.358, 0.76, 8.751], [5.062, 9.721, 5.863], [4.737, 3.018, 5.949], [2.286, 0.317, 5.942], [1.471, 7.931, 7.211], [6.609, 5.971, 8.298], [3.157, 4.156, 7.679], [2.52, 6.754, 16.074], [7.802, 4.746, 10.849], [1.096, 8.084, 8.802], [1.642, 6.762, 17.404], [5.326, 6.929, 7.923], [5.747, 4.28, 6.14], [2.486, 6.734, 12.21], [3.699, 2.698, 7.138], [0.258, 8.664, 10.093], [4.311, 2.14, 11.218], [3.79, 0.089, 5.306], [3.317, 6.561, 10.844], [8.681, 3.822, 5.974], [6.807, 9.943, 8.292], [9.981, 10.029, 9.551], [3.594, 8.034, 10.2], [4.597, 8.189, 5.753], [6.177, 4.528, 7.691], [0.676, 4.201, 8.318], [3.7, 1.785, 9.801], [8.748, 3.639, 7.593], [8.982, 10.395, 5.086], [9.259, 4.72, 10.058], [6.881, 5.66, 9.833], [1.889, 9.407, 6.654], [8.011, 6.479, 7.577], [9.745, 2.175, 9.523], [7.723, 0.73, 8.772], [2.18, 4.199, 8.958], [4.516, 2.015, 8.357], [5.587, 0.975, 14.498], [9.978, 0.842, 7.302], [9.97, 1.032, 5.686], [5.452, 10.163, 7.402], [8.366, 7.775, 5.263], [2.353, 2.761, 9.69], [2.732, 6.909, 6.959], [1.42, 9.288, 11.088], [0.962, 0.732, 5.078], [8.299, 9.801, 11.585], [3.281, 0.186, 9.773], [3.03, 9.462, 10.8], [9.45, 2.54, 5.326], [2.49, 1.681, 6.816], [6.45, 7.973, 11.848], [7.912, 9.303, 5.604], [6.778, 9.436, 11.227], [6.387, 9.252, 9.673], [9.066, 6.73, 6.318], [6.014, 6.473, 12.277], [4.341, 6.862, 6.614], [4.889, 5.607, 5.709], [6.689, 0.182, 13.621], [9.337, 5.275, 5.636], [9.732, 3.72, 8.875], [6.049, 0.138, 12.082], [0.046, 7.358, 6.648], [2.599, 5.48, 9.861], [5.444, 6.417, 13.781], [7.828, 9.237, 7.238], [10.221, 9.246, 23.05], [1.607, 3.96, 17.42], [10.656, 1.765, 12.951], [0.834, 0.496, 22.771], [7.553, 7.496, 24.142], [6.401, 2.246, 24.581], [4.962, 2.244, 23.061], [3.593, 9.237, 24.523], [10.142, 9.364, 20.952], [1.149, 5.746, 24.587], [1.678, 3.463, 19.889], [6.402, 5.749, 24.581], [7.719, 8.868, 17.047], [9.948, 2.217, 20.986], [7.553, 3.996, 24.147], [3.592, 5.741, 24.535], [2.436, 8.98, 20.079], [0.835, 3.994, 22.774], [10.218, 2.246, 23.053], [3.606, 7.411, 20.417], [3.556, 0.494, 22.576], [6.082, 3.994, 22.765], [3.593, 2.236, 24.54], [6.52, 5.685, 16.985], [10.22, 5.746, 23.05], [4.485, 2.298, 20.891], [1.15, 2.243, 24.59], [9.829, 3.592, 18.721], [7.305, 0.763, 18.693], [4.747, 0.594, 19.014], [4.677, 7.347, 18.73], [5.971, 2.253, 19.206], [0.735, 5.337, 18.551], [5.082, 9.77, 16.748], [0.749, 9.546, 19.156], [6.083, 7.492, 22.755], [4.964, 5.742, 23.06], [3.559, 7.482, 22.575], [8.84, 2.25, 24.519], [8.868, 7.643, 20.417], [7.401, 2.214, 20.718], [4.793, 5.706, 20.922], [2.301, 7.491, 24.16], [2.3, 3.991, 24.166], [8.809, 3.996, 22.562], [3.163, 8.21, 15.647], [5.907, 5.69, 18.814], [8.809, 0.5, 22.562], [7.55, 0.497, 24.144], [9.751, 5.669, 20.734], [3.554, 0.305, 20.506], [8.84, 9.247, 24.511], [3.376, 4.144, 20.499], [2.483, 1.546, 17.128], [8.648, 0.59, 20.362], [3.557, 3.984, 22.582], [1.15, 9.244, 24.588], [4.966, 9.242, 23.053], [10.016, 0.634, 18.808], [2.302, 0.492, 24.162], [2.31, 5.928, 19.997], [0.837, 7.497, 22.766], [8.8, 3.785, 20.475], [6.402, 9.246, 24.574], [8.841, 5.75, 24.514], [7.255, 6.934, 19.552], [8.811, 7.494, 22.559], [1.868, 0.837, 19.67], [7.7, 9.326, 20.449], [6.08, 0.496, 22.759], [0.968, 2.219, 18.5], [3.088, 10.163, 16.468], [8.286, 4.055, 16.997], [8.101, 0.971, 13.828], [8.342, 6.996, 14.938], [4.532, 4.003, 18.839], [3.511, 9.702, 12.318], [6.331, 7.594, 15.674], [10.447, 0.902, 14.816], [3.828, 1.362, 13.204], [6.967, 9.197, 14.174], [1.93, 8.575, 13.614], [10.098, 7.868, 18.857], [6.022, 2.544, 17.159], [1.318, 9.538, 17.238], [4.79, 9.165, 20.941], [9.695, 7.779, 16.507], [3.736, 3.381, 16.626], [7.581, 3.252, 11.313], [7.246, 4.123, 19.138], [3.531, 3.237, 14.39], [9.053, 2.011, 16.257], [10.341, 9.094, 14.301], [9.69, 5.707, 17.271], [3.687, 5.611, 16.002], [8.907, 1.559, 11.814], [3.426, 5.292, 13.752], [8.813, 8.015, 13.034], [6.164, 9.167, 18.831], [2.374, 0.149, 14.668], [7.119, 0.704, 16.42], [1.652, 6.484, 14.702]]}, "run_times": ["melt and quench of 2 cells with the learned potential PET-MAD, 64 runs (174 atoms): 2,160 to 6,438 s each on 4 vCPUs (AMD EPYC, Intel Xeon).", "r²SCAN relaxation in VASP, 128 runs (174 atoms): 1,332 to 7,507 s each on 16 vCPUs (AMD EPYC, Intel Xeon).", "HSE06 single point in VASP, 4 runs (174 atoms): 1,498 to 1,744 s each on 16 vCPUs (AMD EPYC)."]}